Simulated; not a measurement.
{"formula": "Sr2PdZn2", "space_group": "Amm2", "property": "plasma frequency and Fermi velocity", "method": {"name": "r²SCAN", "program": "The DFT code and BoltzTraP2 26.3.1", "known_error": "In our tests on 28 metals, its plasma frequencies missed the measured ones by 13% in the median and were mostly too high, most of all in the magnets Fe and FeSn, at 1.7 and 2.6 times the measured."}, "notes": ["BoltzTraP2 interpolated the bands from 264 irreducible k-points. The sums over the Fermi surface are at 300 K, without spin–orbit coupling. The plasma frequency is Drude's, unscreened. All electrons are taken to have one mean free path λ, which isn't calculated. Correlations that make electrons heavier are left out."], "structure": {"cell": {"a": 4.328, "b": 4.283, "c": 13.978}, "sites": [["Sr", "2a", 0, 0, 0], ["Sr", "2a", 0, 0, 0.2581], ["Pd", "2b", 0.5, 0, 0.4338], ["Zn", "2b", 0.5, 0, 0.6251], ["Zn", "2b", 0.5, 0, 0.8246]], "relaxed_in": "r²SCAN", "starting_structure": "a calculated one from the Alexandria database"}, "values": {"plasma_frequency_eV": 4.37, "rms_fermi_velocity_1e5_m_per_s": 6.22, "resistivity_times_mean_free_path_1e-16_ohm_m2": 17.4, "lowest_plasma_frequency_eV": 4.07, "highest_plasma_frequency_eV": 4.8, "resistivity_times_mean_free_path_along_best_axis_1e-16_ohm_m2": 15.4, "resistivity_times_mean_free_path_along_worst_axis_1e-16_ohm_m2": 19.0}, "ground_state": {"method": "r²SCAN", "program": "dft", "energy_above_hull_meV_per_atom": 50, "magnetic_order": "none"}, "notes_on_the_results": {"notes": ["The plasma frequency is 4.80 eV along c, 4.19 along a and 4.07 along b, with a root mean square of 4.37. On their own k-mesh, these sums have 0.49 states per eV and atom at the Fermi level.", "The resistivity times λ is 15.4 × 10⁻¹⁶ Ω m² along c, 18.4 along a and 19.0 along b, with a harmonic mean of 17.4.", "The remaining notes are on the crystal's structure and ground state.", "Another structure of this formula, one from Alexandria in space group C2/m, lies 41 meV per atom below the crystal."]}, "run_times": {"this_property": ["r²SCAN single point with band energies, 2 runs (5 atoms, 324 k-points): 29 s (bands at 116 k-points) and 31 s (bands at 264 k-points) on 4 vCPUs (AMD EPYC).", "r²SCAN single point with band energies (5 atoms, 324 k-points, bands at 320 k-points): 15 s on 16 vCPUs (Intel Xeon).", "BoltzTraP2, band interpolation and Boltzmann transport, 2 runs (5 atoms, 5 bands): 12 s (116 irreducible k-points) and 12 s (264 irreducible k-points) on 4 vCPUs (AMD EPYC).", "Together these used 9.6 vCPU-minutes."]}}